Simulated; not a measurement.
{"series": "Ir(MeCp)(chd)* → Ir(chd)* + (MeCp)* (MeCp is methylcyclopentadienyl, C6H7) (chd is 1,3-cyclohexadiene, C6H8), on the clean faces of conductors", "what_changes": "the face", "about": "These values are gathered from the members' own records, and the series may have further members that aren't given here. A pair of members is compared in the methods that have both. The methods disagree on it if two put it in opposite orders, each by more than any stated margin, and it's otherwise too close to tell if one is within that margin. Signs are counted likewise. A percentage is null where the mean size is within the margin. Agreement between methods doesn't show that they're right.", "quantities": [{"quantity": "the reaction's energy, in eV", "methods_and_checks": ["Plane-wave PAW DFT. rev-vdW-DF2 made the structures and vibrations, from starts that learned potentials proposed, and r²SCAN+rVV10, optB88-vdW and RPBE are single points on those structures. optB88-vdW is close kin to rev-vdW-DF2, so their agreement shows little, and RPBE has no dispersion, so it binds large fragments too weakly. A star marks what is adsorbed. Each fragment is alone in its cell on a clean face, where a film that grows is crowded and rough. Energies are electronic, with no zero-point energy unless they say so. Against 9 binding energies of H, O and small molecules on Ru, Rh and Ir, derived from measurements, the mean absolute error was 0.33 eV (29% of the mean size) in rev-vdW-DF2, 0.49 (43%) in r²SCAN+rVV10, 0.33 (29%) in optB88-vdW and 0.29 (25%) in RPBE. In rev-vdW-DF2, all of them were too strong. RPBE's error is mostly that of NH₃ and two alkanes, which it binds too weakly or not at all. In rev-vdW-DF2, 7 differences between them of over 0.2 eV (0.61 on average) were 25% off, and 100% had the right sign. So rev-vdW-DF2 missed our pass mark (0.2 eV and 25%, with differences under 50% off and 85% right in sign). Trends between faces are barely tested. No measured case had a halogen, a precursor or a large ligand, or was on Mo or a compound. In all 26 whole reactions that were checked against tabulated enthalpies (of metal halides, carbonyls and RuO₄), all four methods put the way from the gaseous precursor to the film too far uphill, by a mean 1.6 to 1.9 eV a molecule (47% to 57% of the mean size). Their spread doesn't show this error, and how it's shared among the steps is unknown."], "members": [{"member": "Ir(100)", "note": "Ir(MeCp)(chd)* has a ring that lies on the slab, and holds its Ir by only one carbon, so it's well on the way to splitting.", "rev-vdW-DF2": -1.13, "r²SCAN+rVV10": -1.21, "optB88-vdW": -1.16, "RPBE": -1.43}, {"member": "Ir(111)", "note": "Ir(MeCp)(chd)* is taken as it lands from the gas, with no full bond from its Ir to the slab. A form with one may be much lower, and may be the one in which it lands on another face.", "rev-vdW-DF2": -2.94, "r²SCAN+rVV10": -3.18, "optB88-vdW": -2.81, "RPBE": -2.25}, {"member": "Ir(211)", "note": "Ir(MeCp)(chd)* has a ring that lies on the slab, and holds its Ir by only one carbon, so it's well on the way to splitting.", "rev-vdW-DF2": -1.39, "r²SCAN+rVV10": -1.47, "optB88-vdW": -1.38, "RPBE": -1.57}], "agreement": {"margin": 0.05, "all methods but RPBE": {"on_each_member's_sign": {"agree": 3, "disagree": 0}, "on_each_pair's_order": {"agree": 3, "disagree": 0}}, "all methods": {"on_each_member's_sign": {"agree": 3, "disagree": 0}, "on_each_pair's_order": {"agree": 3, "disagree": 0}}, "r²SCAN+rVV10 against rev-vdW-DF2": {"on_each_member's_sign": {"agree": 3, "disagree": 0}, "on_each_pair's_order": {"agree": 3, "disagree": 0}, "mean_difference": -0.133, "mean_absolute_difference_as_percent_of_the_mean_size": 7.3, "mean_absolute_difference_in_changes_between_members_as_percent_of_their_mean_size": 8.8}, "optB88-vdW against rev-vdW-DF2": {"on_each_member's_sign": {"agree": 3, "disagree": 0}, "on_each_pair's_order": {"agree": 3, "disagree": 0}, "mean_difference": 0.0367, "mean_absolute_difference_as_percent_of_the_mean_size": 3.1, "mean_absolute_difference_in_changes_between_members_as_percent_of_their_mean_size": 8.8}, "RPBE against rev-vdW-DF2": {"on_each_member's_sign": {"agree": 3, "disagree": 0}, "on_each_pair's_order": {"agree": 3, "disagree": 0}, "mean_difference": 0.07, "mean_absolute_difference_as_percent_of_the_mean_size": 21.4, "mean_absolute_difference_in_changes_between_members_as_percent_of_their_mean_size": 54.7}}}, {"quantity": "the barrier, as the rise from the reactants to the highest of them, the top and the products, in eV", "methods_and_checks": ["Plane-wave PAW DFT. rev-vdW-DF2 made the structures and vibrations, from starts that learned potentials proposed, and r²SCAN+rVV10, optB88-vdW and RPBE are single points on those structures. optB88-vdW is close kin to rev-vdW-DF2, so their agreement shows little, and RPBE has no dispersion, so it binds large fragments too weakly. A star marks what is adsorbed. Each fragment is alone in its cell on a clean face, where a film that grows is crowded and rough. Energies are electronic, with no zero-point energy unless they say so. Against 15 barriers of small molecules on Ru, Rh, Ir and NiAl, derived from measurements (three are those of functionals that match molecular beams, one of them RPBE), the mean absolute error was 0.41 eV (46% of the mean size) in rev-vdW-DF2, 0.50 (55%) in r²SCAN+rVV10, 0.35 (39%) in optB88-vdW and 0.16 (18%) in RPBE. On average rev-vdW-DF2 put the 7 from the gas 0.56 eV (77%) too low, the 5 splittings on the surface 0.29 eV (31%) too low and the 3 recombinations 0.28 eV (22%) too high. In rev-vdW-DF2, 29 differences between them of over 0.2 eV (0.87 on average) were 58% off, and 86% had the right sign. So rev-vdW-DF2 missed our pass mark (0.2 eV and 25%, with differences under 50% off and 85% right in sign). RPBE met it. Trends between faces are barely tested. No measured case had a halogen, a precursor or a large ligand, or was on Mo or a silicide. In all 26 whole reactions that were checked against tabulated enthalpies (of metal halides, carbonyls and RuO₄), all four methods put the way from the gaseous precursor to the film too far uphill, by a mean 1.6 to 1.9 eV a molecule (47% to 57% of the mean size). Their spread doesn't show this error, and how it's shared among the steps is unknown."], "members": [{"member": "Ir(100)", "note": "Ir(MeCp)(chd)* has a ring that lies on the slab, and holds its Ir by only one carbon, so it's well on the way to splitting.", "rev-vdW-DF2": 0.67, "r²SCAN+rVV10": 0.65, "optB88-vdW": 0.59, "RPBE": 0.43}, {"member": "Ir(111)", "note": "On the lowest proposed path DFT couldn't converge this step's saddle, so the barrier is only an estimate, which may be too high or too low. Ir(MeCp)(chd)* is taken as it lands from the gas, with no full bond from its Ir to the slab. A form with one may be much lower, and may be the one in which it lands on another face. ", "rev-vdW-DF2": 0.32, "r²SCAN+rVV10": 0.25, "optB88-vdW": 0.43, "RPBE": 1.01}, {"member": "Ir(211)", "note": "Ir(MeCp)(chd)* has a ring that lies on the slab, and holds its Ir by only one carbon, so it's well on the way to splitting.", "r²SCAN+rVV10": 0.87, "optB88-vdW": 0.89, "RPBE": 0.74}]}]}